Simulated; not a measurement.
{"formula": "Y2RhPt", "space_group": "Pmc2_1", "property": "plasma frequency and Fermi velocity", "method": {"name": "r²SCAN", "program": "The DFT code and BoltzTraP2 26.3.1", "known_error": "In our tests on 28 metals, its plasma frequencies missed the measured ones by 13% in the median and were mostly too high, most of all in the magnets Fe and FeSn, at 1.7 and 2.6 times the measured."}, "notes": ["BoltzTraP2 interpolated the bands from 520 irreducible k-points. The sums over the Fermi surface are at 300 K, without spin–orbit coupling. The plasma frequency is Drude's, unscreened. All electrons are taken to have one mean free path λ, which isn't calculated. Correlations that make electrons heavier are left out."], "structure": {"cell": {"a": 4.35, "b": 5.604, "c": 7.081}, "sites": [["Y", "2a", 0, 0.1126, 0], ["Y", "2b", 0.5, 0.3872, 0.359], ["Rh", "2a", 0, 0.4152, 0.6337], ["Pt", "2b", 0.5, 0.1053, 0.7208]], "relaxed_in": "r²SCAN", "starting_structure": "a calculated one from the Open Quantum Materials Database"}, "values": {"plasma_frequency_eV": 3.25, "rms_fermi_velocity_1e5_m_per_s": 4.22, "resistivity_times_mean_free_path_1e-16_ohm_m2": 21.3, "lowest_plasma_frequency_eV": 3.08, "highest_plasma_frequency_eV": 3.37, "resistivity_times_mean_free_path_along_best_axis_1e-16_ohm_m2": 20.3, "resistivity_times_mean_free_path_along_worst_axis_1e-16_ohm_m2": 22.9}, "ground_state": {"method": "r²SCAN", "program": "dft", "energy_above_hull_meV_per_atom": 24, "magnetic_order": "none"}, "notes_on_the_results": {"notes": ["The plasma frequency is 3.37 eV along c, 3.29 along a and 3.08 along b, with a root mean square of 3.25. On their own k-mesh, these sums have 0.49 states per eV and atom at the Fermi level.", "The resistivity times λ is 20.3 × 10⁻¹⁶ Ω m² along a, 20.8 along c and 22.9 along b, with a harmonic mean of 21.3."]}, "run_times": {"this_property": ["r²SCAN single point with band energies (8 atoms, 240 k-points, bands at 84 k-points): 26 s on 4 vCPUs (AMD EPYC).", "r²SCAN single point with band energies, 4 runs (8 atoms, 240 k-points): from 14 s (bands at 216 k-points) to 22 s (bands at 320 k-points) on 16 vCPUs (AMD EPYC), summing to 72 s.", "BoltzTraP2, band interpolation and Boltzmann transport, 3 runs (8 atoms, 5 bands): from 2 s (216 irreducible k-points) to 3 s (520 irreducible k-points) on 4 vCPUs (AMD EPYC), summing to 8 s.", "Together these used 21 vCPU-minutes."]}}